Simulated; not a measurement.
{"formula": "RuPS", "space_group": "P2_1/c", "property": "electric field gradients and quadrupole couplings", "method": {"name": "r²SCAN", "program": "dft", "known_error": "In our tests on 74 crystals, 83 quadrupole couplings of various elements lay typically 10% from the measured ones, and within 25% four times in five, though small ones can be far off."}, "notes": ["The gradients are for atoms at rest. Vzz is the tensor's principal value of largest size. A coupling is the size of eQVzz/h, for the isotope's tabulated quadrupole moment Q (Stone, IAEA, INDC(NDS)-0833, 2021)."], "caution": "The crystal's structure or ground state is in some doubt; see the notes after the results.", "values": {"sites": {"Ru": {"Vzz_1e21_V_per_m2": -9.68, "asymmetry": 0.11, "isotope": "101Ru", "quadrupole_coupling_size_MHz": 108, "highest_NQR_line_MHz": 32.2}, "P": {"Vzz_1e21_V_per_m2": 11.0, "asymmetry": 0.12}, "S": {"Vzz_1e21_V_per_m2": -6.27, "asymmetry": 0.54, "Vzz_axis": "at 88° to its shortest bond (to P)", "isotope": "33S", "quadrupole_coupling_size_MHz": 10.5, "highest_NQR_line_MHz": 5.51}}}, "structure": {"cell": {"a": 5.747, "b": 5.772, "c": 5.812, "beta": 110.7}, "sites": [["Ru", "4e", 0.226, 0.0023, 0.2073], ["P", "4e", 0.3489, 0.1216, 0.6278], ["S", "4e", 0.1646, 0.6211, 0.309]], "relaxed_in": "r²SCAN", "starting_structure": "a calculated one from the Materials Project"}, "ground_state": {"method": "r²SCAN", "program": "dft", "energy_above_hull_meV_per_atom": 92, "magnetic_order": "none"}, "notes_on_the_results": {"notes": ["By Löwdin's projections, S's p orbital along the axis of Vzz holds 1.52 electrons, and the two across it 1.37 each on average. These counts move charge from anions to cations, so they compare only between sites with like neighbours, and to about 0.03 electron. In our tests an imbalance of under 0.2 electron followed the gradient poorly.", "The remaining notes are on the crystal's structure and ground state.", "The crystal lies 92 meV per atom above another structure of this formula, one from our own calculations in space group P2_1/c too but with its atoms arranged differently.", "At its size, the gap in r²SCAN is typically 20 to 40% too narrow, by our tests, and can be under half the real one."]}, "run_times": {"this_property": ["r²SCAN single point with electric field gradients (12 atoms, 240 k-points): 12 s on 4 vCPUs (AMD EPYC).", "r²SCAN single point (12 atoms, 240 k-points): 21 s on 4 vCPUs (AMD EPYC).", "Together these used 2.2 vCPU-minutes."]}}